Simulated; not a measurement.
{"formula": "Ti2CrRu", "space_group": "P4/mmm", "property": "magnetic ground state among collinear orders", "method": {"name": "r²SCAN", "program": "dft", "known_error": "On metals of V to Ni other than oxides and halides in our tests, it told rightly whether a magnet has a net moment or is an antiferromagnet in 82 of 96, made strong magnets' net moments 14% too large on average, and gave moments to 13 of 22 that have no magnetic order. Its competing phases and elements may have used any of our builds. Put on one zero, their energies agreed within 0.13 meV per atom in nine of ten, but about one magnetic run in fifty ended in another state."}, "notes": ["The moments are spins alone, and a site's is that within a sphere whose radius is about 0.4 of its atom's shortest bond.", "Moments that are too large can reverse the polarisation's sign, as they do in iron.", "r²SCAN puts the magnetic metals Cr, Fe and Co too low in energy beside many of their compounds, so one that has been made can seem unstable, most of all where that element is among its competing phases.", "In our tests r²SCAN made most magnetic metals' net moments too large, a few by over half. A weak moment can be several times too large, and even a large one may not be real."], "caution": "Some of these results are doubtful; see the notes after them.", "values": {"magnetic_order": "ferromagnetic", "kind_of_order_is_decided_in_this_method": true, "net_moment_μB_per_formula_unit": 1.71, "magnetisation_T": 0.34, "site_moments_μB": {"Ti": -0.3, "Cr": 2.17, "Ru": 0.15}, "spin_polarisation_at_fermi_level_percent": -79, "list_of_orders": [{"order": "parallel spins", "energy_meV_per_magnetic_atom": 0}, {"order": "spins opposed in none of the Cr–Cr pairs at 3.06 Å and 1/4 at 4.35 Å", "energy_meV_per_magnetic_atom": 22}, {"order": "spins opposed in none of the Cr–Cr pairs at 3.06 Å and half at 4.35 Å", "energy_meV_per_magnetic_atom": 39}, {"order": "spins opposed in half of the Cr–Cr pairs at 3.06 Å and none at 4.35 Å", "energy_meV_per_magnetic_atom": 47}, {"order": "spins opposed in all of the Cr–Cr pairs at 3.06 Å and half at 4.35 Å", "energy_meV_per_magnetic_atom": 132}]}, "structure": {"cell": {"a": 4.35, "c": 3.068}, "sites": [["Ti", "2e", 0, 0.5, 0.5], ["Cr", "1a", 0, 0, 0], ["Ru", "1c", 0.5, 0.5, 0]], "relaxed_in": "r²SCAN", "starting_structure": "a calculated one from the Alexandria database"}, "ground_state": {"method": "r²SCAN", "program": "dft", "energy_above_hull_meV_per_atom": 50}, "notes_on_the_results": {"notes": ["By their coarse meshes of k-points, the list's energies can be several meV off.", "The polarisation is averaged over about 0.1 eV, and is negative since it favours the minority spin.", "The opposed moments on Ti are too small to count in the order's name, and over 0.5 μB they would make it ferrimagnetic.", "This is the lowest state found from 12 collinear starts. The list's distances and energies, per Cr, are from rougher runs with fewer k-points, on the structure relaxed from parallel spins. With the two compared states relaxed and with the full k-points, the best other state of short period (spins opposed in none of the pairs at 3.06 Å and half at 4.35 Å) lies 40 meV per Cr higher. An order that turns over less often, as with two layers up and two down, or unevenly, as with one spin in four, lies closer to parallel spins, at +21 meV per Cr with the full k-points, but isn't counted as the best other state. At least one more order whose period is longer than the shortest in its direction lies closer too, and isn't counted either. The list leaves out further states, from +63 up."]}}